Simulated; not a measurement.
{"formula": "K2ZrSe2S", "space_group": "C2/c", "property": "electric field gradients and quadrupole couplings", "method": {"name": "r²SCAN+rVV10", "program": "dft", "known_error": "In our tests on 74 crystals, 83 quadrupole couplings of various elements lay typically 10% from the measured ones, and within 25% four times in five, though small ones can be far off."}, "notes": ["The gradients are for atoms at rest. Vzz is the tensor's principal value of largest size. A coupling is the size of eQVzz/h, for the isotope's tabulated quadrupole moment Q (Stone, IAEA, INDC(NDS)-0833, 2021).", "The remaining notes are on the crystal's structure and ground state.", "The gap in r²SCAN+rVV10 is typically 20 to 30% too narrow, by our tests."], "caution": "Some of these results are doubtful; see the notes after them.", "structure": {"cell": {"a": 12.425, "b": 8.303, "c": 7.211, "beta": 98.04}, "sites": [["K", "8f", 0.155, 0.1536, 0.1799], ["Zr", "4e", 0, 0.5899, 0.25], ["Se", "8f", 0.1453, 0.4634, 0.5063], ["S", "4e", 0, 0.8709, 0.25]], "relaxed_in": "r²SCAN+rVV10", "starting_structure": "a calculated one from the Open Quantum Materials Database"}, "values": {"sites": {"K": {"Vzz_1e21_V_per_m2": 1.29, "asymmetry": 0.25, "Vzz_axis": "at 62° to its shortest bond (to S)", "isotope": "39K", "quadrupole_coupling_size_MHz": 1.88, "highest_NQR_line_MHz": 0.95}, "Zr": {"Vzz_1e21_V_per_m2": 1.93, "asymmetry": 0.76, "isotope": "91Zr", "quadrupole_coupling_size_MHz": 8.19, "highest_NQR_line_MHz": 2.25}, "Se": {"Vzz_1e21_V_per_m2": 1.9, "asymmetry": 0.57}, "S": {"Vzz_1e21_V_per_m2": -2.11, "asymmetry": 0.85, "isotope": "33S", "quadrupole_coupling_size_MHz": 3.54, "highest_NQR_line_MHz": 1.97}}}, "ground_state": {"method": "r²SCAN+rVV10", "program": "dft", "energy_above_hull_meV_per_atom": 36, "magnetic_order": "none"}, "notes_on_the_results": {"notes": ["Where the asymmetry is near 1, Vzz's sign and axis say little."]}, "run_times": {"this_property": ["r²SCAN+rVV10 single point with electric field gradients (12 atoms, 5×5×5 k-mesh): 17 s on 16 vCPUs (Intel Xeon)."]}}